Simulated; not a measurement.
{"formula": "BaAl2O4", "space_group": "P6_3", "property": "spin–orbit splittings at the band edges", "method": {"name": "r²SCAN with spin–orbit coupling", "program": "dft", "known_error": "In our tests on 11 semiconductors with no atom heavier than tellurium, r²SCAN's split-off energies were typically 5% under the measured ones (in Carrier and Wei, arXiv:cond-mat/0403409), while its gaps are usually too narrow, and its spin splittings have had only one test against measurement (Sakano et al., arXiv:1205.3005)."}, "notes": ["The bands, and so the gap, were made self-consistent with spin–orbit coupling, with no atom moved.", "The remaining notes are on the crystal's structure and ground state.", "The gap in r²SCAN is typically 20 to 30% too narrow, by our tests."], "values": {"r²SCAN_gap_without_the_coupling_eV": 4.76, "r²SCAN_gap_with_the_coupling_eV": 4.76, "valence_top_at": "K", "conduction_bottom_at": "Γ", "valence_spin_splitting_meV": 0, "conduction_spin_splitting_meV": 0, "conduction_spin_splitting_coefficient_α_eV_Å": "under 0.05"}, "measured": ["Measured: optical gap 6.5 eV (roughly, at 10 K, by ultraviolet excitation spectroscopy, on a powder)."], "structure": {"cell": {"a": 10.458, "c": 8.789}, "sites": [["Ba", "2a", 0, 0, 0], ["Ba", "6c", 0.0077, 0.5009, 0.0121], ["Al", "2b", "1/3", "2/3", 0.2018], ["Al", "2b", "1/3", "2/3", 0.8009], ["Al", "6c", 0.1539, 0.3281, 0.7048], ["Al", "6c", 0.1552, 0.3311, 0.3181], ["O", "2b", "1/3", "2/3", 1.0013], ["O", "6c", -0.0031, 0.8197, 0.7342], ["O", "6c", -0.0004, 0.3136, 0.8006], ["O", "6c", 0.1112, 0.3212, 0.5114], ["O", "6c", 0.1818, 0.6846, 0.7439], ["O", "6c", 0.1792, 0.5009, 0.2565]], "relaxed_in": "r²SCAN", "starting_structure": "a measured one from the Crystallography Open Database"}, "ground_state": {"method": "r²SCAN", "program": "dft", "energy_above_hull_meV_per_atom": 0, "magnetic_order": "none"}, "notes_on_the_results": {"notes": ["Without the coupling, neither edge is a threefold level that lies clear of the other bands, so no split-off energy is given.", "Spins at the valence edge: the band's two branches lie within 1 meV of each other. The edge is a valley away from the k-points at which time reversal makes them meet, so it has no linear coefficient.", "Spins at the conduction edge: the band's two branches lie within 1 meV of each other. Near Γ they have no splitting that is linear in k, or one with a coefficient under 0.05 eV Å."]}, "run_times": {"this_property": ["r²SCAN+SOC single point with band energies (56 atoms, 3×3×3 k-mesh, with a search for the band edges over many further k-points): 3.4 min on 16 vCPUs (AMD EPYC)."]}}